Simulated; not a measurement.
{"formula": "Y4AsTe2S", "space_group": "P2/m", "property": "orbital make-up of the electronic states", "method": {"name": "r²SCAN+rVV10, with Löwdin's projections of the states", "program": "our DFT code", "known_error": "In our tests on 61 crystals, our DFT code and VASP agreed within 0.05 eV on a centre and 1 point on a share nine times in ten, but another choice of orbitals often changes a share by 10 to 60% of itself, and typically moves a centre by 0.1 eV, or by 0.3 for an early metal's d and 0.7 for a metal's p."}, "notes": ["Our DFT code projects the states on free atoms' orbitals, made orthogonal by Löwdin's method, and our own script averages over energy, so counts and shares are approximate.", "A shell's centre is the mean energy of the middle 80% of its filled states, over all its element's atoms, and its marks are the means around their 10% and 90% points. Its count includes its share of the bonds, so a formally empty shell has one too.", "Energies are from the Fermi level, and states are counted down to −17 eV. A shell may have gaps between its marks, so its centre is a mean and needn't be a level. Weight in a distant band can pull a mark far out, and the centre too.", "Densities of states are of both spins, and are converged to about 5%, except beside narrow peaks and in dips. Those at the Fermi level are averaged over about 0.1 eV, so beside a steep edge they take in its tail.", "The rest of the states lies in shells that aren't named, such as most elements' outer s, or in no orbital, as between the atoms. Most metals' empty p shells aren't projected on, so their neighbours' counts and shares take in part of that weight.", "The d shell of Y is wide enough to take in part of the neighbours' states, so its weight in the filled states and at the Fermi level can be too high.", "These states are calculated without spin–orbit coupling, which would split Te 5p."], "values": {"filled_shells": {"Y 4d": {"electrons_per_atom": 2.2, "centre_eV": null, "lower_mark_eV": null, "upper_mark_eV": -0.4}, "As 4s": {"electrons_per_atom": 1.5, "centre_eV": -11.57, "lower_mark_eV": -11.7, "upper_mark_eV": -11.2}, "As 4p": {"electrons_per_atom": 3.9, "centre_eV": -3.49, "lower_mark_eV": -4.8, "upper_mark_eV": -2.7}, "Te 5s": {"electrons_per_atom": 1.6, "centre_eV": -12.52, "lower_mark_eV": -12.9, "upper_mark_eV": -12.0}, "Te 5p": {"electrons_per_atom": 4.6, "centre_eV": -4.12, "lower_mark_eV": -5.5, "upper_mark_eV": -2.8}, "S 3p": {"electrons_per_atom": 4.6, "centre_eV": -5.54, "lower_mark_eV": -6.2, "upper_mark_eV": -4.4}}, "states_at_the_fermi_level_per_eV_per_atom": 0.36, "mean_states_per_eV_per_atom_in_ranges_from_the_fermi_level": {"−1.5 to 0 eV": 0.25, "−0.3 to 0 eV": 0.34, "0 to 0.3 eV": 0.34, "0 to 1.5 eV": 0.54}, "shares_at_the_fermi_level_percent": {"Y 4d": 84, "Te 5p": 6, "As 4p": 2, "S 3p": 1, "the rest": 7}, "states_at_the_fermi_level_per_eV_per_atom_of_its_element": {"Y 4d": 0.61, "As 4s": 0.006, "As 4p": 0.062, "Te 5s": 0.005, "Te 5p": 0.082, "S 3p": 0.042}}, "structure": {"cell": {"a": 7.13, "b": 4.128, "c": 7.388, "beta": 108.88}, "sites": [["Y", "2m", 0.2676, 0, 0.7906], ["Y", "2n", 0.2419, 0.5, 0.2133], ["As", "1a", 0, 0, 0], ["Te", "1f", 0, 0.5, 0.5], ["Te", "1g", 0.5, 0, 0.5], ["S", "1e", 0.5, 0.5, 0]], "relaxed_in": "r²SCAN+rVV10", "starting_structure": "a calculated one from the Alexandria database"}, "ground_state": {"method": "r²SCAN+rVV10", "program": "our DFT code", "energy_above_hull_meV_per_atom": 29, "magnetic_order": "none"}, "notes_on_the_results": {"notes": ["Part of Y 4d lies far down, among the s bands, which pull its lower mark down to −9.5 eV, and can pull its centre too, which comes out at −3.49 eV, so neither is given as a value.", "Within 1.5 eV of the Fermi level the density of states, per eV and atom and averaged over about 0.1 eV, is highest (0.93) at the upper end of that range. Within 1.5 eV of the Fermi level it is lowest (0.043) at the lower end of that range."]}, "run_times": {"this_property": ["Our DFT code, r²SCAN+rVV10 single point with density of states (8 atoms, 270 k-points, 1,600-point k-mesh for the density of states): 45 s on 16 vCPUs (AMD EPYC)."]}}